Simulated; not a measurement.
{"formula": "BaPd", "space_group": "Pnma", "property": "relaxed structure and formation energy", "method": {"name": "r²SCAN", "program": "dft", "known_error": "On alloys and other crystals with few anions or none in our tests, it missed measured formation enthalpies by 0.05 eV per atom and volumes by 1.5% on average. Its competing phases and elements may have used any of our builds. Put on one zero, their energies agreed within 0.13 meV per atom in nine of ten, but about one magnetic run in fifty ended in another state."}, "notes": ["A learned potential took the relaxation's first steps, and DFT finished it. No distortion of lower symmetry was looked for, except any that an order of spins or orbitals brings, so the crystal may be unstable against one.", "The hull is built from a list of measured and predicted phases of these elements, in the same method. Most of those were relaxed by a learned potential and then loosely by DFT, which in a few left the potential's cell as it was.", "In our tests the cohesive energies of 22 transition metals missed by 0.4 eV per atom on average, and a compound carries its elements' errors in proportion.", "The states at the Fermi level are averaged over about 0.1 eV.", "The formation energy is relative to bcc Ba and fcc Pd (ferromagnetic in r²SCAN, unlike the real metal; the moments lower that metal by about 10 meV per Pd atom)."], "caution": "Some of these results are doubtful; see the notes after them.", "structure": {"cell": {"a": 8.356, "b": 4.68, "c": 6.252}, "sites": [["Ba", "4c", 0.1838, 0.25, 0.1303], ["Pd", "4c", 0.0354, 0.25, 0.6227]], "relaxed_in": "r²SCAN", "before_relaxation": {"source": "a calculated one from the Alexandria database", "space_group": "Pnma", "cell": {"a": 8.472, "b": 4.7, "c": 6.335}, "sites": [["Ba", "4c", 0.1832, 0.25, 0.129], ["Pd", "4c", 0.0348, 0.25, 0.622]]}}, "values": {"formation_energy_eV_per_atom": -0.565, "energy_above_hull_meV_per_atom": 23, "cohesive_energy_eV_per_atom": 3.63, "band_gap_eV": 0.0, "states_at_fermi_level_per_eV_per_atom": 0.16, "unenhanced_sommerfeld_coefficient_mJ_per_K2_per_mol_of_atoms": 0.37, "density_g_per_cm3": 6.62, "volume_Å3_per_atom": 30.56, "magnetic_order": "none", "dimensions_of_bonding": 3, "is_polar": false, "nearest_neighbours_Å": {"Pd–Pd": 2.86, "Ba–Pd": 3.31}, "neighbours": {"Ba": "7 Pd at 3.31 to 3.41 Å and 6 Ba (4 at 4.06 and 2 at 4.19 Å)", "Pd": "2 Pd at 2.86 Å (110° apart) and 7 Ba at 3.31 to 3.41 Å"}, "lowest_mixture_of_other_formulas": [{"formula": "Ba5Pd4", "space_group": "Pnma", "share_of_atoms": 0.643, "formation_energy_eV_per_atom": -0.537, "structure_is_by_analogy": true}, {"formula": "Ba2Pd3", "space_group": "Cmce", "share_of_atoms": 0.357, "formation_energy_eV_per_atom": -0.626, "structure_is_from": "OQMD"}], "energy_above_that_mixture_meV_per_atom": 3}, "notes_on_the_results": {"notes": ["The crystal lies 23 meV per atom above another structure of this formula, one from the Materials Project in space group P6_3/mmc. That structure has a formation energy of −0.589 eV per atom and 31.1 Å³ per atom, and is listed with 4 atoms in its primitive cell. On its own mesh of k-points, that structure's gap is zero in r²SCAN.", "Another structure of this formula, one from the Materials Project in space group Cmcm, lies 15 meV per atom below the crystal.", "No lower state came from starting with parallel spins.", "It has no gap, as the valence and conduction bands overlap, by at least 0.21 eV."]}, "run_times": {"relaxation_and_ground_state": ["The learned potential PET-MAD, first guess at the structure, which DFT may not use (8 atoms): 17 s on 4 vCPUs (AMD EPYC).", "r²SCAN single point, 5 runs (8 atoms): from 13 s (120 k-points, light settings) to 27 s (360 k-points) on 4 vCPUs (Intel Xeon), summing to 1.7 min.", "r²SCAN relaxation (8 atoms, 160 k-points, 5 steps): 12 s on 16 vCPUs (Intel Xeon).", "r²SCAN single point with band energies, 2 runs (8 atoms, 200 k-points): 7 s (bands at 176 k-points) and 35 s (bands at 509 k-points) on 16 vCPUs (Intel Xeon).", "r²SCAN single point with band energies, 2 runs (8 atoms, 200 k-points): 23 s (bands at 22 k-points) and 26 s (bands at 15 k-points) on 4 vCPUs (Intel Xeon).", "Together these used 25 vCPU-minutes."]}}